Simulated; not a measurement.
{"fragment": "H2", "formula": "H2", "covered_by": "(EtCp)*, 4 in the cell, or 2.4 a nm²", "abbreviations": {"EtCp": "ethylcyclopentadienyl, C7H9"}, "face": "Ru(10-15)", "about": "Part of a network of reactions for the thermal atomic layer deposition of Ru on itself. The slab was cut from the crystal at rev-vdW-DF2's lattice (a = 2.711, c = 4.276 Å), and is 7.2 Å thick, with its lowest 50% of atoms held. It has narrow (0001) terraces, between steps of both close-packed sorts. In rev-vdW-DF2's tests of this slab with Cl, CO and an adatom, a finer k-mesh than the energies' moved an energy of adsorption by up to 0.01 eV (0.6%), a wider cell (where the site was the same) by 0.01 eV (0.6%), and more held layers by 0.13 eV (7.0%), where the percentages are of those energies' mean size.", "method": "Plane-wave PAW DFT in our DFT code. rev-vdW-DF2 made the structures and vibrations, from starts that learned potentials proposed, and r²SCAN+rVV10, optB88-vdW and RPBE are single points on those structures. optB88-vdW is close kin to rev-vdW-DF2, so their agreement shows little. RPBE has no dispersion, so it binds large fragments too weakly, to the slab and to each other. A star marks what is adsorbed. Energies are electronic, with no zero-point energy unless they say so. PET-MAD ran with D3 dispersion. The slab is Ru100, with its lowest 50 atoms held, in a cell of 1.69 nm² by 25 Å, with a dipole correction. Its k-mesh is 2×2 shifted for structures and 2×2 shifted for energies, which are extrapolated from a Gaussian smearing of 0.2 eV. Each energy had a search for lower electronic states. rev-vdW-DF2's also tested for a magnet, and the other methods have spin only where it found one. In a bond or a structure the slab's atoms are marked (s) and the layer's (l), and z is from the slab's highest atom under the layer alone. Atoms count as bonded within 1.22 times the sum of their covalent radii plus 0.1 Å, and hollows of different stacking aren't told apart. Wavenumbers are with the slab held still, so by the reduced mass the stretch of a bond to one of its atoms is too low, by up to about half where that atom is much the lighter. The layer is held still too, so the stretch of a heavy atom's bond to one of its light atoms can be several times too low. The layer's copies are spectators, and whatever the equation names is added to them. Every structure has that same count, which stay whole on the slab but are arranged anew, and its energy is taken against the layer alone, as its own search arranged it, which needn't be the lowest way. What is added can squeeze the spectators into the rest of a small cell, which can cost more than on a wide face at this coverage. Only a metal atom that is added, bare or in a complex, may bond to spectators, and not if one of its ligands is their like. Any other bond to one counts as another species, and so as another step. Whether such a layer would form, or last at a process's temperature, isn't tested here.", "the_layer_alone_in_rev-vdW-DF2": {"copies_by_their_bonds": {"C to 1 Ru (×5)": 3, "C to 1 Ru (×4); C to 2 Ru": 1}}, "known_errors": ["Against 9 binding energies of H, O and small molecules on Ru, Rh and Ir, derived from measurements, the mean absolute error was 0.33 eV (29% of the mean size) in rev-vdW-DF2, 0.49 (43%) in r²SCAN+rVV10, 0.33 (29%) in optB88-vdW and 0.29 (25%) in RPBE. In rev-vdW-DF2, all of them were too strong. RPBE's error is mostly that of NH₃ and two alkanes, which it binds too weakly or not at all. In rev-vdW-DF2, 7 differences between them of over 0.2 eV (0.61 on average) were 25% off, and 100% had the right sign. So rev-vdW-DF2 missed our pass mark (0.2 eV and 25%, with differences under 50% off and 85% right in sign). Trends between faces are barely tested. No measured case had a halogen, a precursor or a large ligand, or was on Mo or a compound.", "That check is of clean faces. Among spectators only two values were checked, water's binding among O on Ru and CO's barrier to burning among O on Rh (with 0.44 of a layer, against the measured 0.5), and the mean absolute error was 0.18 eV (20% of the mean size) in rev-vdW-DF2, 0.33 (37%) in r²SCAN+rVV10, 0.18 (21%) in optB88-vdW and 0.27 (30%) in RPBE. These are too few for a pass.", "A lower arrangement may exist. A fragment that is no step's reactant has seldom had such a start.", "Of 161 random states and tops on covered faces, a search twice as long from another seed found one lower by over 0.1 eV for 29 (18%), by 1.12 eV at most, and only a higher one for 25. It found one for 1 of the 2 that had none.", "In 14 random cases with no spin in the narrower cells, VASP's r²SCAN+rVV10 gave the saddles' heights over their two ends within 0.008 eV of this program's on average (1.0% of their mean size), and 0.04 eV at worst."], "search": "The learned potential PET-MAD relaxed 56 starts, and then 32 changes to the lowest. The starts brought the free molecule down onto the layer or into a hole in it, or took its poses from the clean face, so a lower form may lie behind a barrier. Some were set aside, as it broke up (8 starts). Another learned potential relaxed the lowest again. DFT relaxed 4 of the proposed structures.", "reaction": "H2(g) → H2*", "its_energy_eV": {"covered": {"rev-vdW-DF2": -0.28, "r²SCAN+rVV10": -0.38, "optB88-vdW": -0.21, "RPBE": -0.1, "range": "0.28 eV, 115% of their mean size (0.17 eV without RPBE)", "signs": "agree"}, "clean": {"rev-vdW-DF2": -0.61, "r²SCAN+rVV10": -0.76, "optB88-vdW": -0.55, "RPBE": -0.41}}, "rise_from_the_clean_face_eV": {"rev-vdW-DF2": 0.33, "r²SCAN+rVV10": 0.38, "optB88-vdW": 0.34, "RPBE": 0.31, "range": "0.07 eV, 21% of their mean size (0.05 eV without RPBE)", "signs": "agree"}, "entrance": "PET-MAD pressed the molecule through the layer onto the slab and lifted it off in several ways, and DFT relaxed only the highest point of the lowest one or two, with the height of its centre held and springs that keep its bonds from stretching far, which can raise it. A point whose layer then moved by over 0.8 Å is passed over, so the easiest way in may be lower. It lay 6.9 Å from the slab, and at -0.02 eV against the free molecule in rev-vdW-DF2. So no clear barrier over the gas was seen, but the potential may hide one further in. The layer moved by up to 0.5 Å in that relaxation, so a point further in may lie higher.", "in_rev-vdW-DF2": {"bonded": "H to 1 Ru (×2)", "bonded_on_the_clean_face": "H to 1 Ru (×2)", "bonds_to_the_slab_Å": {"H1–Ru(s)": [1.74], "H2–Ru(s)": [1.76]}, "own_bonds_Å": {"H1–H2": 0.92}, "bader_charge_e": -0.08, "bader_charges_e": {"H1": -0.06, "H2": -0.02}, "work_function_eV": {"the_layer_alone": 3.58, "with_it": 3.55}, "wavenumbers_cm-1": "275 324 433 830 1666 2241", "to_the_nearest_spectators_Å": ["H1–H(l) 2.37", "H1–H(l) 2.47", "H2–H(l) 2.92"], "structure_Å": "H1 0.00 0.00 0.79; H2 0.87 -0.11 0.51; Ru(s) -0.15 -0.39 -0.90; H(l) -1.46 -0.51 2.59; H(l) -0.92 2.04 1.84; H(l) 3.15 -0.91 2.14"}, "notes": ["Some of the clean face's values are from a cell of another width."], "doubts": ["Some of these results are doubtful; see the notes after them."], "notes_on_the_results": {"doubts": ["On PET-MAD 8 of 56 starts of H2* broke up, so it may split where it reaches the slab, as most of those starts put it in a ready hole in the layer. Its state is only the lowest that stayed whole.", "On PET-MAD 29 of 40 starts of H2* on the clean face broke up, so it may split as it lands. Its state is only the lowest that stayed whole."]}, "run_times": ["a search for a fragment's layers with the learned potential PET-MAD (260 atoms): 8,901 s on 16 vCPUs (AMD EPYC).", "anneals by molecular dynamics, and relaxations with a learned potential, and not DFT (164 atoms): 139 s on one shared H100.", "relaxations with a learned potential, and not DFT, 2 runs (164 to 166 atoms): 2 s each on one shared H100.", "rev-vdW-DF2 relaxation of a slab in our DFT code, 8 runs (164 to 166 atoms): 342 to 1,434 s each on 16 vCPUs (AMD EPYC, Intel Xeon).", "rev-vdW-DF2 single point on a slab in our DFT code, with a search for lower electronic states, 6 runs (164 to 166 atoms): 74 to 2,085 s each on 16 vCPUs (AMD EPYC, Intel Xeon).", "a search for a fragment's poses with the learned potential PET-MAD (102 atoms): 306 s on 16 vCPUs (AMD EPYC).", "a search for a fragment's poses among spectators with the learned potential PET-MAD (166 atoms): 3,070 s on 16 vCPUs (Intel Xeon).", "r²SCAN+rVV10 single point on a slab in our DFT code, with a search for lower electronic states, 4 runs (164 to 166 atoms): 373 to 616 s each on 16 vCPUs (AMD EPYC, Intel Xeon).", "optB88-vdW single point on a slab in our DFT code, with a search for lower electronic states, 4 runs (164 to 166 atoms): 75 to 137 s each on 16 vCPUs (AMD EPYC, Intel Xeon).", "RPBE single point on a slab in our DFT code, with a search for lower electronic states, 4 runs (164 to 166 atoms): 86 to 164 s each on 16 vCPUs (AMD EPYC, Intel Xeon).", "rev-vdW-DF2 force constants of an adsorbate by finite differences in our DFT code (166 atoms): 597 s on 16 vCPUs (AMD EPYC).", "rev-vdW-DF2 relaxation with a molecule's height held in our DFT code, with the learned potential PET-MAD choosing the steps, 2 runs (166 atoms): 516 to 519 s each on 16 vCPUs (AMD EPYC, Intel Xeon)."]}